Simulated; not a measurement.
{"formula": "La8CoRhIr2", "space_group": "P2/m", "property": "plasma frequency and Fermi velocity", "method": {"name": "r²SCAN", "program": "The DFT code and BoltzTraP2 26.3.1", "known_error": "In our tests on 28 metals, its plasma frequencies missed the measured ones by 13% in the median and were mostly too high, most of all in the magnets Fe and FeSn, at 1.7 and 2.6 times the measured."}, "notes": ["BoltzTraP2 interpolated the bands from 1098 irreducible k-points. The sums over the Fermi surface are at 300 K, without spin–orbit coupling. The plasma frequency is Drude's, unscreened. All electrons are taken to have one mean free path λ, which isn't calculated. Correlations that make electrons heavier are left out.", "The remaining notes are on the crystal's structure and ground state.", "r²SCAN puts the magnetic metals Cr, Fe and Co too low in energy beside many of their compounds, so one that has been made can seem unstable, most of all where that element is among its competing phases."], "structure": {"cell": {"a": 6.791, "b": 8.504, "c": 6.829, "beta": 91.46}, "sites": [["La", "2m", 0.2951, 0, 0.6846], ["La", "2n", 0.2965, 0.5, 0.6802], ["La", "4o", 0.1986, 0.2404, 0.1779], ["Co", "1a", 0, 0, 0], ["Rh", "1b", 0, 0.5, 0], ["Ir", "2l", 0.5, 0.2495, 0.5]], "relaxed_in": "r²SCAN", "starting_structure": "a calculated one from the Alexandria database"}, "values": {"plasma_frequency_eV": 2.46, "rms_fermi_velocity_1e5_m_per_s": 3.24, "resistivity_times_mean_free_path_1e-16_ohm_m2": 27.8, "lowest_plasma_frequency_eV": 2.27, "highest_plasma_frequency_eV": 2.62, "resistivity_times_mean_free_path_along_best_axis_1e-16_ohm_m2": 25.8, "resistivity_times_mean_free_path_along_worst_axis_1e-16_ohm_m2": 32.0}, "ground_state": {"method": "r²SCAN", "program": "dft", "energy_above_hull_meV_per_atom": 46, "magnetic_order": "none"}, "notes_on_the_results": {"notes": ["The plasma frequency is 2.62 eV at 3° from [101], 2.48 along b and 2.27 at 4° from [10−1], with a root mean square of 2.46. On their own k-mesh, these sums have 0.73 states per eV and atom at the Fermi level.", "The resistivity times λ is 25.8 × 10⁻¹⁶ Ω m² at 6° from [101], 26.3 along b and 32.0 at 6° from [10−1], with a harmonic mean of 27.8."]}, "run_times": {"this_property": ["r²SCAN single point with band energies, 7 runs (12 atoms, 108 k-points): from 21 s (bands at 65 k-points) to 81 s (bands at 320 k-points) on 16 vCPUs, summing to 5.3 min.", "BoltzTraP2, band interpolation and Boltzmann transport, 4 runs (12 atoms, 8 bands): from 3 s (65 irreducible k-points) to 9 s (1,098 irreducible k-points) on 4 vCPUs (AMD EPYC), summing to 19 s.", "Together these used 87 vCPU-minutes."]}}